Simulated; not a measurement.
{"formula": "BaIn4Bi2", "space_group": "P4_2/mnm", "property": "band gap", "method": {"name": "HSE06, without phonons or spin–orbit coupling, but for the values that name the coupling", "program": "dft", "known_error": "In our tests HSE06 closed several narrow gaps, of up to 0.3 eV, and an optical one of 0.75 eV. A zero can also be false where the real crystal has a lower symmetry."}, "values": {"band_gap_eV": 0.0, "band_gap_with_spin_orbit_eV": 0.0}, "structure": {"cell": {"a": 9.028, "c": 5.461}, "sites": [["Ba", "2a", 0, 0, 0], ["In", "8i", 0.1377, 0.6017, 0], ["Bi", "4f", 0.2925, 0.2925, 0]], "relaxed_in": "r²SCAN+rVV10", "starting_structure": "a calculated one from the Alexandria database"}, "ground_state": {"method": "r²SCAN+rVV10", "program": "dft", "energy_above_hull_meV_per_atom": 76, "band_gap_eV": 0.0, "band_gap_with_spin_orbit_eV": 0.0, "magnetic_order": "none"}, "notes_on_the_results": {"notes": ["When HSE06 is made self-consistent with spin–orbit coupling, there is still no gap."]}, "run_times": {"this_property": ["HSE06 single point with band energies (14 atoms, 45 k-points, bands at 8 k-points): 55 s on 16 vCPUs (Intel Xeon).", "r²SCAN+SOC single point with band energies (14 atoms, 72 k-points, with a search for the band edges over many further k-points): 18 s on 16 vCPUs (AMD EPYC).", "HSE06+SOC single point with band energies (14 atoms, 45 k-points, bands at 4 k-points): 11 min on 16 vCPUs (Intel Xeon).", "r²SCAN single point, 2 runs (14 atoms): 13 s (24 k-points) and 55 s (192 k-points) on 4 vCPUs (Intel Xeon).", "r²SCAN single point with band energies (14 atoms, 90 k-points, bands at 77 k-points): 30 s on 16 vCPUs (Intel Xeon).", "Together these used 3.6 vCPU-hours."]}}